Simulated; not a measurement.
{"material": "amorphous Si₅₉B₄₁ oxide", "family": "silicate glasses and oxynitrides", "design": {"base": "Si", "second": "B", "second_percent": 41, "third": null, "third_percent": 0, "fourth": null, "fourth_percent": 0, "nitrogen": 0}, "nominal_atomic_percent": {"B": 14.67, "O": 64.22, "Si": 21.11}, "method": "One cell of this glass, which learned potentials quenched from the melt and DFT then relaxed. One cell's values scatter about the glass's. Springs kept the hot anions from pairing. So fast a quench leaves more disorder than a real glass has, and the composition may really crystallise or unmix. VASP then calculated the cells in r²SCAN+rVV10 at one k-point, without spin. A cell counts as relaxed if no force is over 0.15 eV/Å. A learned potential proposes how the ions follow a strain or a field, and directions in which it slides are pinned. That can leave one cell's modulus a fifth too high. The moduli are Voigt's averages, an upper bound. Neighbours are counted within 1.32 times the cation's usual distance to its three nearest anions, and their means are over the cations. The mean bond length averages each kind of bond's median. The formation energy is from the elements' crystals and molecules, whose runs had their own cutoff and k-meshes, with no correction. The electrons' responses are plain r²SCAN's. The spectrum is of independent electrons on a finer mesh, with the empty bands raised by HSE06's shift. Tauc's line is fitted where α is 30,000 to 200,000 per cm, and no gap is given where it ends well below the cells' lowest transitions. The index is at 633 nm, from ε∞ in a finite field, with that spectrum's dispersion.", "check_against_measurements": {"summary": "Against measurements on dense films and bulk glasses of oxides and oxynitrides, this method's mean error, and its root-mean-square error in a change, were: density 1% low and 5% (45 cases); Young's modulus 18% low and 21% (29 cases); index 1% high and 3% (34 cases); dielectric constant κ 3% low and 37% (76 cases); Tauc gap 13% low and 23% (31 cases, and 1 with no value). Over amorphous materials of all sorts, they were 1% high and 2% for 50 bond lengths, and 1% high and 13% for 53 coordination numbers. No formation energy or thermal conductivity was compared.", "properties": {"density": {"bar": "met", "least_change_taken_as_resolved": "12%"}, "Young's modulus": {"bar": "missed, with an error in a change of 21% (23% among films), against a bar of 11% and 64% for predicting no change", "least_change_taken_as_resolved": "26%"}, "refractive index": {"bar": "missed, with an error in a change of 4.1% among films, against a bar of 3.5% and 19% for predicting no change", "least_change_taken_as_resolved": "7%"}, "dielectric constant κ": {"bar": "missed, with an error in a change of 37% (45% among films), against a bar of 15% and 90% for predicting no change", "least_change_taken_as_resolved": "45%"}, "Tauc gap": {"bar": "missed, with an error in a change of 23%, against a bar of 9% and 39% for predicting no change", "least_change_taken_as_resolved": "26%"}, "mean bond length": {"bar": "missed, with an error in a change of 2.7% among films, against a bar of 2% and 22% for predicting no change", "least_change_taken_as_resolved": "4%"}, "mean coordination number": {"bar": "missed, with an error in a change of 13% (15% among films), against a bar of 10% and 69% for predicting no change", "least_change_taken_as_resolved": "17%"}}}, "atoms_in_the_cell": {"B": 16, "O": 66, "Si": 21}, "density_g_per_cm3": 1.892, "youngs_modulus_gpa": 33.682, "mean_coordination": 3.568, "mean_bond_length_angstrom": 1.53, "formation_energy_ev_per_atom": -2.777, "bulk_modulus_gpa": 19.643, "shear_modulus_gpa": 13.87, "failures": [], "structure_from_the_learned_potential": {"cubic_cell_side_angstrom": 11.626, "positions_angstrom": {"B": [[8.779, 1.001, 6.129], [4.324, 3.404, 5.271], [10.397, 3.857, 10.823], [4.009, 10.706, 1.224], [3.692, 6.518, 2.538], [8.913, 9.713, 3.807], [1.54, 9.042, 0.677], [11.103, 1.491, 6.71], [5.774, 2.51, 0.492], [1.177, 0.084, 8.008], [9.995, 0.256, 0.588], [4.205, 3.721, 7.693], [7.62, 7.39, 8.782], [3.152, 10.233, 7.635], [3.418, 5.643, 4.869], [0.892, 6.221, 9.006]], "O": [[9.836, 3.979, 3.844], [6.666, 8.37, 9.002], [11.211, 2.519, 5.791], [2.209, 5.191, 11.294], [0.097, 6.92, 9.87], [2.008, 7.862, 0.148], [5.355, 11.014, 5.052], [1.749, 9.272, 2.019], [6.891, 1.046, 3.716], [3.263, 4.702, 7.695], [4.904, 8.489, 4.45], [8.719, 2.136, 5.36], [4.941, 9.85, 1.781], [0.13, 6.221, 0.845], [6.387, 8.205, 6.498], [4.655, 3.103, 6.565], [1.706, 6.868, 8.128], [3.326, 4.296, 5.001], [0.908, 11.308, 9.277], [3.795, 10.795, 11.509], [10.581, 9.602, 9.711], [9.984, 5.161, 10.81], [2.858, 6.497, 5.789], [7.026, 8.055, 1.82], [9.928, 0.757, 6.857], [0.918, 4.847, 9.054], [9.451, 2.897, 10.627], [7.088, 6.286, 8.187], [0.069, 3.492, 11.072], [5.877, 10.733, 9.952], [2.457, 6.112, 2.127], [2.137, 11.078, 7.268], [8.863, 1.0, 0.731], [3.518, 10.044, 8.947], [10.485, 1.459, 3.494], [0.81, 11.36, 3.396], [9.975, 10.537, 4.107], [5.684, 8.489, 11.334], [3.85, 9.599, 6.66], [7.739, 0.123, 6.086], [0.891, 9.948, 11.524], [4.331, 7.022, 8.057], [2.391, 2.846, 10.082], [6.943, 2.565, 11.413], [9.149, 8.465, 3.289], [10.659, 0.185, 11.034], [3.996, 0.896, 9.521], [4.102, 6.155, 3.773], [7.624, 10.124, 4.031], [5.737, 2.353, 1.83], [8.121, 9.573, 10.751], [8.911, 7.602, 9.113], [9.878, 7.758, 11.493], [0.566, 1.16, 7.436], [8.644, 5.929, 2.459], [7.135, 6.987, 4.178], [4.586, 2.599, 11.469], [4.717, 3.302, 8.889], [7.244, 3.768, 3.438], [2.899, 10.123, 4.294], [10.477, 11.179, 1.652], [4.974, 2.762, 4.278], [8.846, 3.541, 1.416], [4.515, 7.215, 1.701], [5.506, 6.084, 5.978], [3.174, 11.425, 2.042]], "Si": [[5.803, 6.939, 7.392], [10.848, 11.543, 3.18], [5.535, 8.396, 1.31], [8.625, 4.339, 2.799], [4.252, 9.826, 5.108], [3.029, 6.268, 7.398], [2.135, 10.561, 2.954], [10.092, 2.578, 4.603], [4.274, 11.016, 9.986], [6.883, 11.41, 4.73], [11.605, 10.658, 10.4], [8.494, 2.494, 0.233], [8.015, 7.363, 2.894], [3.953, 2.431, 10.003], [9.387, 8.683, 10.253], [6.244, 2.485, 3.35], [5.943, 7.44, 5.109], [6.579, 9.336, 10.298], [1.745, 6.354, 0.705], [10.823, 6.489, 11.176], [1.422, 4.076, 10.392]]}}, "structure_relaxed_by_dft": {"cubic_cell_side_angstrom": 11.687, "positions_angstrom": {"B": [[8.826, 0.995, 5.957], [4.638, 3.475, 5.59], [10.31, 3.882, 10.91], [3.97, 10.651, 1.14], [3.615, 6.548, 2.605], [8.964, 9.893, 3.548], [1.462, 9.041, 0.596], [11.117, 1.476, 6.695], [5.68, 2.547, 0.743], [1.148, 0.022, 7.952], [10.213, 0.337, 0.49], [4.32, 3.804, 8.015], [7.622, 7.31, 8.861], [3.209, 10.362, 7.531], [3.541, 5.666, 5.003], [0.895, 6.186, 9.125]], "O": [[9.975, 4.08, 3.861], [6.635, 8.282, 9.074], [11.249, 2.575, 5.859], [2.101, 5.122, 11.472], [0.066, 6.876, 9.969], [1.946, 7.825, 0.157], [5.392, 11.154, 4.79], [1.652, 9.353, 1.927], [6.965, 1.149, 3.475], [3.384, 4.786, 7.961], [5.091, 8.582, 4.427], [8.813, 2.14, 5.195], [4.922, 9.839, 1.729], [0.045, 6.234, 0.903], [6.495, 8.358, 6.589], [4.906, 3.258, 6.916], [1.725, 6.854, 8.272], [3.657, 4.317, 5.164], [0.87, 11.177, 9.171], [3.703, 10.622, 11.487], [10.518, 9.582, 9.69], [9.949, 5.2, 10.924], [2.874, 6.445, 5.925], [6.967, 7.992, 1.862], [9.945, 0.72, 6.723], [0.935, 4.809, 9.172], [9.308, 2.964, 10.735], [7.081, 6.266, 8.175], [11.608, 3.467, 11.123], [5.827, 10.671, 10.004], [2.373, 6.144, 2.2], [2.167, 11.19, 7.193], [9.052, 1.01, 0.753], [3.532, 10.11, 8.845], [10.746, 1.584, 3.478], [0.892, 11.401, 3.484], [9.994, 10.75, 3.851], [5.67, 8.407, 11.403], [3.964, 9.801, 6.548], [7.763, 0.146, 5.859], [0.809, 9.878, 11.436], [4.354, 7.16, 8.079], [2.32, 2.77, 10.309], [6.901, 2.397, 0.13], [9.218, 8.631, 3.06], [10.693, 0.137, 10.922], [3.954, 0.845, 9.68], [4.028, 6.229, 3.844], [7.663, 10.281, 3.754], [5.539, 2.8, 2.066], [8.076, 9.525, 10.802], [8.897, 7.527, 9.225], [9.909, 7.801, 11.57], [0.479, 1.102, 7.457], [8.732, 6.014, 2.468], [7.392, 7.189, 4.298], [4.531, 2.435, 0.026], [4.682, 3.313, 9.238], [7.361, 3.919, 3.537], [2.979, 10.048, 4.15], [10.916, 11.485, 1.522], [5.354, 2.728, 4.716], [8.902, 3.551, 1.501], [4.434, 7.221, 1.733], [5.578, 6.27, 5.978], [3.163, 11.431, 1.938]], "Si": [[5.839, 7.086, 7.439], [11.045, 0.044, 3.106], [5.493, 8.355, 1.323], [8.736, 4.43, 2.846], [4.349, 9.925, 4.979], [3.064, 6.308, 7.536], [2.142, 10.578, 2.889], [10.233, 2.656, 4.582], [4.226, 10.985, 10.001], [6.926, 11.554, 4.477], [11.602, 10.617, 10.32], [8.496, 2.473, 0.356], [8.099, 7.455, 2.877], [3.887, 2.352, 10.247], [9.364, 8.667, 10.311], [6.337, 2.655, 3.465], [6.136, 7.607, 5.171], [6.533, 9.276, 10.358], [1.665, 6.342, 0.77], [10.829, 6.506, 11.273], [1.337, 4.016, 10.533]]}}, "run_times": ["melt and quench on the learned potential PET-MAD-S 1.6 (with VASP's single points, to correct its pressure), 2 runs (98 atoms): 6,881 to 7,261 s each on 4 vCPUs (AMD EPYC).", "r²SCAN+rVV10 relaxation in VASP, 6 runs (98 to 103 atoms): 209 to 1,478 s each on 16 vCPUs (AMD EPYC, Intel Xeon).", "r²SCAN response to a field in VASP, 4 runs (98 to 103 atoms): 693 to 1,328 s each on 16 vCPUs (AMD EPYC, Intel Xeon).", "r²SCAN response to a field in VASP (again, by damped steps, as the Born charges had missed their sum rule), 3 runs (98 to 103 atoms): 842 to 2,381 s each on 16 vCPUs (AMD EPYC, Intel Xeon).", "r²SCAN+rVV10 force constants in VASP, 4 runs (98 to 103 atoms): 321 to 613 s each on 16 vCPUs (AMD EPYC, Intel Xeon).", "r²SCAN+rVV10 elastic constants in VASP, 6 runs (98 to 103 atoms): 625 to 2,068 s each on 16 vCPUs (AMD EPYC, Intel Xeon).", "HSE06 levels in VASP, 4 runs (98 to 103 atoms): 84 to 139 s each on 16 vCPUs (AMD EPYC).", "r²SCAN optical spectrum in VASP, 4 runs (98 to 103 atoms): 345 to 473 s each on 16 vCPUs (AMD EPYC, Intel Xeon).", "melt and quench on the learned potential PET-MAD-S 1.6, 4 runs (98 to 103 atoms): 3,128 to 8,639 s each on 4 vCPUs (AMD EPYC, Intel Xeon)."]}